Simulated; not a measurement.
{"formula": "Sc5Si3", "space_group": "P6_3/mcm", "property": "vacancy", "of": {"defect": "Si vacancy", "charge": 0}, "method": {"name": "r²SCAN supercell, relaxed in a fixed cell", "program": "dft", "known_error": "In 25 pure metals the vacancy's energy was 0.3 eV from the measured one on average and up to 1.1 eV off; no alloy or metallic compound was checked, and of magnetic compounds only two oxides, whose O vacancies were 0.3 and 0.9 eV too high."}, "notes": ["It is in a supercell of 48 atoms that repeats every 9.8 Å.", "In the compound the chemical potential of Si is at most its element's, and wherever it is lower, the vacancy costs less by as much."], "caution": "Some of these results are doubtful; see the notes after them.", "values": {"formation_energy_with_its_atom_put_in_its_element_eV": 3.18, "the_same_with_no_atom_moved_eV": 3.3, "element_as": "Si (space group Fd-3m)", "change_of_net_moment_muB": null}, "structure": {"cell": {"a": 7.888, "c": 5.834}, "sites": [["Sc", "4d", "1/3", "2/3", 0], ["Sc", "6g", 0.242, 0, 0.25], ["Si", "6g", 0.6057, 0, 0.25]], "relaxed_in": "r²SCAN", "starting_structure": "a calculated one from the Materials Project"}, "ground_state": {"method": "r²SCAN", "program": "dft", "energy_above_hull_meV_per_atom": 0, "magnetic_order": "none"}, "notes_on_the_results": {"notes": ["Relaxing moves the nearest atoms: 9 Sc by between 0.02 Å inwards and 0.12 Å outwards.", "A learned potential (PET-OMat) gave DFT its first guess, and found no other low minimum by pushing the atoms around this vacancy.", "It came out with a moment of 1.8 μB, which isn't settled, since r²SCAN gives false moments to some non-magnetic metals.", "The remaining notes are on the crystal's structure and ground state.", "Learned potentials relaxed some other structures of this formula and put them higher, and DFT didn't calculate them, so one may still be lower."]}, "run_times": {"this_property": ["The learned potential PET-OMat, relaxations of a supercell with a vacancy (47 atoms, 1 defect position): 21 s on 16 vCPUs (AMD EPYC).", "r²SCAN relaxation in a fixed cell, 3 runs (3×3×3 k-mesh): from 93 s (48 atoms, 4 steps) to 5.3 min (47 atoms, spin-polarised, 3 steps) on 16 vCPUs (AMD EPYC), summing to 8.6 min.", "r²SCAN single point, 5 runs: from 51 s (16 atoms, 525 k-points) to 19 min (47 atoms, 175 k-points, spin-polarised) on 16 vCPUs, summing to 29 min.", "r²SCAN single point (16 atoms, 81 k-points): 15 s on 4 vCPUs (AMD EPYC).", "Together these used 10 vCPU-hours.", "Its runs, timed or not, include those on the perfect crystal, but not any shared ones behind its element's energy."]}}